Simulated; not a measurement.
{"formula": "MoSe2Cl12", "space_group": "Fdd2", "property": "magnetocrystalline anisotropy and orbital moments", "method": {"name": "r²SCAN with spin–orbit coupling, in the projected form, by second variation, and then self-consistently, without the spins' canting", "program": "dft", "known_error": "Our tests hardly cover such a crystal, and so don't give its error. r²SCAN has no unique form for spins that can tilt. On 60 random magnets with small cells, in the DFT code but with older PAW data and coarser k-meshes, the spin–orbit part in its multicollinear form, which we trust less, differed from the projected form's by a median of 21%, and had the other sign for 6."}, "notes": ["These values belong to the calculated collinear order, which may well not be the real one, and another order would have others.", "With 4d and 5d ions we have set three insulators against measurements, whose sizes are uncertain by a factor of two or three. For SrRu₂O₆ and NaOsO₃ r²SCAN gave the measured easy axis, but a smaller size, by up to about five times, or fifteen with canting left out. For (NH₄)₂ReF₆, with rubidium standing in for its ammonium, it gave about twice the size that a powder's susceptibility suggests, and the other sign.", "The anisotropy is for 0 K, and includes the dipolar energy. We haven't tested the orbital moments against measurements.", "An element's sites are numbered as they come in the structure.", "The remaining notes are on the crystal's structure and ground state.", "r²SCAN+U+rVV10 can choose the wrong magnetic order, or give one to a crystal that really has none."], "caution": "Some of these results are doubtful; see the notes after them.", "values": {"anisotropy_constant_MJ_per_m3": 0.48, "anisotropy_energy_meV_per_magnetic_atom": 1.2, "easy_axis": "c", "hard_axis": "b", "direction_is_clear_of_the_known_error": null, "spin_magnetisation_T": 0.06, "orbital_moments_μB": {"spins along c": {"Mo": -0.112, "Cl3": 0.003}, "spins along a": {"Mo": -0.073, "Cl3": 0.002}}}, "structure": {"cell": {"a": 11.507, "b": 12.526, "c": 21.282}, "sites": [["Mo", "8a", 0, 0, 0], ["Se", "16b", 0.0086, 0.2208, 0.5817], ["Cl", "16b", 0.1162, 0.1652, 0.5038], ["Cl", "16b", 0.1206, 0.1595, 0.6577], ["Cl", "16b", 0.1191, 0.1609, 0.9997], ["Cl", "16b", 0.1199, 0.4248, 0.5801], ["Cl", "16b", 0.12, 0.4059, 0.079], ["Cl", "16b", 0.1207, 0.4196, 0.4231]], "relaxed_in": "r²SCAN+U+rVV10 (U = 2.7 eV on Mo)", "starting_structure": "a measured one from the Crystallography Open Database"}, "ground_state": {"method": "r²SCAN+U+rVV10", "program": "dft", "energy_above_hull_meV_per_atom": 0, "magnetic_order": "ferromagnetic", "kind_of_order_is_decided_in_this_method": false}, "notes_on_the_results": {"notes": ["These values may be far off, even in sign, since it is an insulator whose Mo has 2 of one spin's d orbitals, and none of the other's, over 80% full.", "Spin–orbit coupling is added to the collinear state by second variation, and then self-consistently. In r²SCAN the spin moments within atomic spheres are Mo 1.32, Cl3 0.04 μB. This calculation leaves out the U, so its moments and gap differ from the ground state's. Without spin–orbit coupling, and on a rough k-mesh, the gap is about 0.5 eV. With the coupling, the narrowest in the self-consistent runs is 0.43 eV.", "The easiest direction comes out as c. Spins along a cost 1.15 meV per magnetic atom more, and along b, the hardest, 1.40. The barrier between the first two is K = 0.48 MJ/m³.", "In meV per magnetic atom, the energy along a less that along c is made of +1.16 from spin–orbit coupling in second variation, −0.01 from making it self-consistent and +0.00 from the dipolar fields between the atoms (without a sample's shape). Half the change in each element's spin–orbit energy is Mo +1.01, Se −0.03, Cl +0.12. That splits what two elements cause together equally between them, and would add up to the first part if second order were exact.", "Orbital moments are means over a site's atoms, projected on orthogonalised (Löwdin) atomic orbitals, in second variation, and positive where parallel to the atom's spin.", "The anisotropy field 2|K|/M would be 19.9 T and the hardness 12.79, but no field, magnetic hardness or energy product is given as a value where μ₀M is under 0.2 T.", "The dipolar part is summed over the spin density of the run without spin–orbit coupling. It leaves out each atom's field on itself, taking an atom to be all the points that lie nearest to it.", "In its projected form, r²SCAN sees the spin density only along the direction that is being tested, so a tilt of the spins away from that direction has no exchange field. Symmetry lets the spins cant when they lie along some of these directions. The projected form leaves out the energy of that canting, which can exceed the whole anisotropy, and reverse its sign. Second variation in the multicollinear form, which includes canting but can also give an ion a false anisotropy, above all one of spin ½, would make the whole energy along a less that along c +0.53 meV per magnetic atom, in place of +1.15.", "The finest k-mesh has 256 points, with a smearing of 0.05 eV. The directions are compared by their free energies at that smearing. The PAW data and the cutoff, of 495 eV, are the defaults of the DFT code.", "The remaining notes are on the crystal's structure and ground state.", "The magnetic order is undecided, since the lowest states are too close to rank with confidence.", "The gap in r²SCAN+U+rVV10 may be too narrow, but a U on Mo or W can also open a gap in a crystal that is really a metal."]}, "run_times": {"this_property": ["r²SCAN single point, 2 runs (30 atoms, spin-polarised): 15 s (16 k-points) and 20 s (32 k-points) on 16 vCPUs (Intel Xeon).", "NumPy and SciPy, dipolar sum over the spin density: 16 s on 16 vCPUs (Intel Xeon).", "r²SCAN single point with force-theorem magnetic anisotropy, continued from the converged state, 2 runs (30 atoms, 32 k-points, spin-polarised): 52 s and 2.5 min (256-point k-mesh for the non-self-consistent bands) on 16 vCPUs (Intel Xeon).", "r²SCAN+SOC single point, 3 runs (30 atoms, 256 k-points, non-collinear): 4.3 to 6.2 min each on 16 vCPUs (Intel Xeon), summing to 17 min.", "r²SCAN single point with force-theorem magnetic anisotropy (30 atoms, 32 k-points, 256-point k-mesh for the non-self-consistent bands, spin-polarised): 3.8 min on 16 vCPUs (Intel Xeon).", "Together these used 6.6 vCPU-hours."]}}